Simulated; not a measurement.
{"step": "MoOCl4* → MoCl4* + O*", "covered_by": "O*, 12 in the cell, or 10.7 a nm²", "face": "Mo(110)", "about": "Part of a network of reactions for the thermal atomic layer deposition of Mo on itself. The slab was cut from the crystal at rev-vdW-DF2's lattice (a = 3.149 Å), and is 6.7 Å thick, with its lowest 50% of atoms held. In rev-vdW-DF2's tests of this slab with Cl, CO and an adatom, a finer k-mesh than the energies' moved an energy of adsorption by up to 0.03 eV (1.5%), a wider cell (where the site was the same) by 0.02 eV (0.8%), and more held layers by 0.02 eV (0.9%), where the percentages are of those energies' mean size. ", "method": "Plane-wave PAW DFT in our DFT code. rev-vdW-DF2 made the structures and vibrations, from starts that learned potentials proposed, and r²SCAN+rVV10, optB88-vdW and RPBE are single points on those structures. optB88-vdW is close kin to rev-vdW-DF2, so their agreement shows little. RPBE has no dispersion, so it binds large fragments too weakly, to the slab and to each other. A star marks what is adsorbed. Energies are electronic, with no zero-point energy unless they say so. PET-MAD ran with D3 dispersion. The slab is Mo64, with its lowest 32 atoms held, in a cell of 1.12 nm² by 25 Å, with a dipole correction. Its k-mesh is 2×2 shifted for structures and 3×3 for energies, which are extrapolated from a Gaussian smearing of 0.2 eV. Each energy had a search for lower electronic states. rev-vdW-DF2's also tested for a magnet, and the other methods have spin only where it found one. In a bond or a structure the slab's atoms are marked (s) and the layer's (l), and z is from the slab's highest atom under the layer alone. Atoms count as bonded within 1.22 times the sum of their covalent radii plus 0.1 Å, and hollows of different stacking aren't told apart. Wavenumbers are with the slab held still, so by the reduced mass the stretch of a bond to one of its atoms is too low, by up to about half where that atom is much the lighter. The layer is held still too, so the stretch of a heavy atom's bond to one of its light atoms can be several times too low. The layer's copies are spectators, and whatever the equation names is added to them. Every structure has that same count, which stay whole on the slab but are arranged anew, and its energy is taken against the layer alone, as its own search arranged it, which needn't be the lowest way. What is added can squeeze the spectators into the rest of a small cell, which can cost more than on a wide face at this coverage. Only a metal atom that is added, bare or in a complex, may bond to spectators, and not if one of its ligands is their like. Any other bond to one counts as another species, and so as another step. Whether such a layer would form, or last at a process's temperature, isn't tested here. Each reactant and product is at its lowest found, in a cell of its own with the whole layer. But MoOCl4* was sought by landing the free molecule, so a lower form may lie behind a barrier. A path may pass through such a form, and the values still count from the given one.", "the_layer_alone_in_rev-vdW-DF2": {"copies_by_their_bonds": {"O to 3 Mo": 11, "O to 4 Mo": 1}}, "search": "The learned potential PET-MAD began 18 scans and 40 guesses with the bonds half made, tried tops in 64 further arrangements of the spectators, and refined the lowest. Another search began from a low pose of MoOCl4* that DFT had relaxed. DFT tried only the lowest few paths, and a lower one may exist. Moves between sites, of the spectators too, are taken to be faster than the step.", "known_errors": ["Against 15 barriers of small molecules on Ru, Rh, Ir and NiAl, derived from measurements (three are those of functionals that match molecular beams, one of them RPBE), the mean absolute error was 0.41 eV (46% of the mean size) in rev-vdW-DF2, 0.50 (55%) in r²SCAN+rVV10, 0.35 (39%) in optB88-vdW and 0.16 (18%) in RPBE. On average rev-vdW-DF2 put the 7 from the gas 0.56 eV (77%) too low, the 5 splittings on the surface 0.29 eV (31%) too low and the 3 recombinations 0.28 eV (22%) too high. In rev-vdW-DF2, 29 differences between them of over 0.2 eV (0.87 on average) were 58% off, and 86% had the right sign. So rev-vdW-DF2 missed our pass mark (0.2 eV and 25%, with differences under 50% off and 85% right in sign). RPBE met it. Trends between faces are barely tested. No measured case had a halogen, a precursor or a large ligand, or was on Mo or a silicide.", "In all 26 whole reactions that were checked against tabulated enthalpies (of metal halides, carbonyls and RuO₄), all four methods put the way from the gaseous precursor to the film too far uphill, by a mean 1.6 to 1.9 eV a molecule (47% to 57% of the mean size). Their spread doesn't show this error, and how it's shared among the steps is unknown.", "That check is of clean faces. Among spectators only two values were checked, water's binding among O on Ru and CO's barrier to burning among O on Rh (with 0.44 of a layer, against the measured 0.5), and the mean absolute error was 0.18 eV (20% of the mean size) in rev-vdW-DF2, 0.33 (37%) in r²SCAN+rVV10, 0.18 (21%) in optB88-vdW and 0.27 (30%) in RPBE. These are too few for a pass.", "A lower arrangement may exist. A fragment that is no step's reactant has seldom had such a start.", "Of 161 random states and tops on covered faces, a search twice as long from another seed found one lower by over 0.1 eV for 29 (18%), by 1.12 eV at most, and only a higher one for 25. It found one for 1 of the 2 that had none.", "In 14 random cases with no spin in the narrower cells, VASP's r²SCAN+rVV10 gave the saddles' heights over their two ends within 0.008 eV of this program's on average (1.0% of their mean size), and 0.04 eV at worst."], "outcome": "The top is a saddle that was converged on DFT's forces, with a negative curvature along its mode. DFT relaxations from its two sides gave the structures before and after it. Those could stop at 0.05 eV/Å, so either may be a shelf and no true minimum.", "top_above_the_reactants_eV": {"covered": {"r²SCAN+rVV10": 0.98, "optB88-vdW": 0.93, "RPBE": 1.06}, "clean": {"rev-vdW-DF2": 0.16, "r²SCAN+rVV10": 0.18, "optB88-vdW": 0.12, "RPBE": 0.12}}, "top_above_the_free_molecule_eV": {"covered": {"r²SCAN+rVV10": -2.71, "optB88-vdW": -1.99, "RPBE": 0.54, "signs": "differ, but only by RPBE's"}, "clean": {"rev-vdW-DF2": -5.92, "r²SCAN+rVV10": -6.61, "optB88-vdW": -5.86, "RPBE": -3.76}}, "rise_of_the_top_from_the_clean_face_eV": {"rev-vdW-DF2": 3.81, "r²SCAN+rVV10": 3.9, "optB88-vdW": 3.87, "RPBE": 4.3, "range": "0.49 eV, 12% of their mean size (0.09 eV without RPBE)", "signs": "agree"}, "entrance": "PET-MAD pressed the molecule through the layer onto the slab and lifted it off in several ways, and DFT relaxed only the highest point of the lowest one or two, with the height of its centre held and springs that keep its bonds from stretching far, which can raise it. A point whose layer then moved by over 0.8 Å is passed over, so the easiest way in may be lower. It lay 2.5 Å from the slab, and at -1.63 eV against the free molecule in rev-vdW-DF2. So no clear barrier over the gas was seen, but the potential may hide one further in. The layer moved by up to 0.5 Å in that relaxation, so a point further in may lie higher.", "rates": {"about": "By transition-state theory, at kT/h over the highest in free energy of the top and the two sides, with no tunnelling, diffusion or count of equivalent paths. Where two fragments meet, a constant is per site, and is to be multiplied by both coverages. The adsorbate's atoms vibrate harmonically on a rigid slab, with imaginary modes and those under 50 cm⁻¹ raised to that, which understates the entropy of what is loosely bound. They leave out the layer's own vibrations and the entropy of its arrangements. The products apart have no energy here, so no rise to them is counted.", "°C": [200, 300, 400], "forward": {"rev-vdW-DF2_zero_point_change_to_the_top_eV": -0.01, "rev-vdW-DF2_prefactor_over_the_top_at_300_°C_per_s": "9.9e+11", "log10_rate_constant_per_s": {"rev-vdW-DF2": [2.7, 4.3, 5.5], "r²SCAN+rVV10": [1.6, 3.4, 4.7], "optB88-vdW": [2.1, 3.9, 5.1], "RPBE": [0.8, 2.8, 4.1], "range": [1.9, 1.5, 1.4], "range_without_RPBE": [1.1, 0.9, 0.8]}}, "from_the_gas": {"about": "Of an ideal gas that is trapped at every collision, and then either leaves or takes this step, on 15 sites a nm². It assumes a free way to where the path begins, which may be a ready hole in the layer, so the real chance may be orders of magnitude lower.", "collisions_per_site_and_s_at_10_Pa": [5100.0, 4600.0, 4300.0], "log10_chance_per_collision_if_the_way_in_is_free": {"rev-vdW-DF2": [0.0, 0.0, 0.0], "r²SCAN+rVV10": [0.0, 0.0, 0.0], "optB88-vdW": [0.0, 0.0, 0.0], "RPBE": [-12.5, -11.3, -10.5], "range": [12.5, 11.3, 10.5], "range_without_RPBE": [0.0, 0.0, 0.0]}}}, "in_rev-vdW-DF2": {"apart": {"MoOCl4*": "Mo to 2 Mo; Cl to 2 Mo; Cl to 3 Mo; O to 3 Mo", "O*": "O to 3 Mo"}, "along_the_path": {"before": {"eV_against_the_top_on_the_structures_mesh": -0.15, "parting_Mo1–O6_Å": 2.05, "bonded": "Mo to 3 Mo; Cl to 2 Mo (×2); Cl to 3 Mo; O to 3 Mo"}, "top": {"eV_against_the_top_on_the_structures_mesh": 0.0, "parting_Mo1–O6_Å": 2.43, "bonded": "Mo to 3 Mo; Cl to 2 Mo (×2); Cl to 1 Mo; O to 3 Mo"}, "after": {"eV_against_the_top_on_the_structures_mesh": -0.3, "parting_Mo1–O6_Å": 3.54, "bonded": "Mo to 4 Mo; Cl to 2 Mo (×2); O to 3 Mo"}}, "at_the_top": {"bonds_to_the_slab_Å": {"Mo1–Mo(s)": [2.55, 2.92, 2.92], "Cl2–Mo(s)": [2.61, 2.7], "Cl3–Mo(s)": [2.69], "Cl4–Mo(s)": [2.61, 2.7], "O6–Mo(s)": [2.02, 2.15, 2.15]}, "own_bonds_Å": {"Mo1–Cl2": 2.34, "Mo1–Cl3": 2.34, "Mo1–Cl4": 2.34, "Mo1–Cl5": 2.34, "Mo1–O6": 2.43}, "bader_charge_e": -1.42, "bader_charges_e": {"Mo1": 1.31, "Cl2": -0.4, "Cl3": -0.43, "Cl4": -0.4, "Cl5": -0.45, "O6": -1.05}, "work_function_eV": {"the_layer_alone": 5.94, "with_it": 6.4}, "moment_of_the_cell_μB": 0.37, "wavenumbers_cm-1": "31i 74 80 98 108 131 159 179 181 209 217 263 315 315 333 357 368 545", "to_the_nearest_spectators_Å": ["Cl4–O(l) 2.64", "Cl2–O(l) 2.64", "Cl2–O(l) 2.75"], "structure_Å": "Mo1 0.00 0.00 2.05; Cl2 -1.16 -2.02 2.21; Cl3 -1.86 1.31 2.60; Cl4 1.52 1.76 2.21; Cl5 0.84 -0.59 4.16; O6 1.84 -1.30 1.14; Mo(s) -1.97 -0.69 0.01; Mo(s) 0.73 -0.51 -0.34; Mo(s) -0.01 2.09 0.01; Mo(s) -1.09 -3.19 -0.12; Mo(s) -2.80 1.98 0.17; Mo(s) 2.64 2.09 -0.12; Mo(s) 1.61 -3.06 -0.08; Mo(s) 3.42 -0.50 -0.08; O(l) 0.27 3.80 1.08; O(l) -3.50 -1.52 1.08; O(l) -2.51 -4.13 1.06"}}, "notes": ["MoCl4* is bonded to a spectator, which the reactant and the top weren't allowed to be. So the two sides aren't alike, and no energy or rate is taken from the products."], "doubts": ["Some of these results are doubtful; see the notes after them."], "notes_on_the_results": {"doubts": ["MoOCl4* has a pose 0.22 eV lower in rev-vdW-DF2 that counts as broken, though its Mo–Cl distance is only 3.20 Å, so its energy depends on where a bond is taken to end.", "In rev-vdW-DF2 3 of 5 starts of MoOCl4* didn't stay as they were. The lowest of those became MoOCl3* + Cl*, 0.22 eV below the given state, which may be short-lived.", "On PET-MAD 22 of 56 starts of MoOCl4* broke up, so it may split where it reaches the slab, as most of those starts put it in a ready hole in the layer. Its state is only the lowest that stayed whole.", "In rev-vdW-DF2 2 of 4 starts of MoOCl4* on the clean face didn't stay as they were. The lowest of those became MoOCl2* + 2 Cl*, 1.17 eV below the given state, which may be short-lived.", "On PET-MAD 63 of 64 starts of MoOCl4* on the clean face broke up, so it may split as it lands. Its state is only the lowest that stayed whole."]}, "run_times": ["a search for a fragment's layers with the learned potential PET-MAD (89 atoms): 1,288 s on 16 vCPUs (AMD EPYC).", "anneals by molecular dynamics, and relaxations with a learned potential, and not DFT (76 atoms): 125 s on one shared H100.", "relaxations with a learned potential, and not DFT (76 atoms): 2 s on one shared H100.", "rev-vdW-DF2 relaxation of a slab in our DFT code, 5 runs (76 atoms): 40 to 62 s each on 16 vCPUs (AMD EPYC).", "rev-vdW-DF2 single point on a slab in our DFT code, with a search for lower electronic states, 4 runs (76 to 82 atoms): 20 to 456 s each on 16 vCPUs (AMD EPYC).", "a search for a fragment's poses with the learned potential PET-MAD (70 atoms): 375 s on 16 vCPUs (AMD EPYC).", "a search for a step's saddles with the learned potential PET-MAD, 3 runs (70 to 82 atoms): 986 to 2,412 s each on 16 vCPUs (AMD EPYC, Intel Xeon).", "a search for a fragment's poses among spectators with the learned potential PET-MAD (82 atoms): 477 s on 16 vCPUs (AMD EPYC).", "rev-vdW-DF2 search for a saddle and its ends in our DFT code, with the learned potential PET-MAD choosing the steps, 2 runs (82 atoms): 535 to 3,664 s each on 16 vCPUs (AMD EPYC, Intel Xeon).", "r²SCAN+rVV10 single point on a slab in our DFT code, with a search for lower electronic states, 2 runs (76 to 82 atoms): 150 to 458 s each on 16 vCPUs (AMD EPYC).", "optB88-vdW single point on a slab in our DFT code, with a search for lower electronic states, 2 runs (76 to 82 atoms): 68 to 253 s each on 16 vCPUs (AMD EPYC).", "RPBE single point on a slab in our DFT code, with a search for lower electronic states, 2 runs (76 to 82 atoms): 35 to 201 s each on 16 vCPUs (AMD EPYC).", "rev-vdW-DF2 force constants of an adsorbate by finite differences in our DFT code (82 atoms): 657 s on 16 vCPUs (AMD EPYC)."]}